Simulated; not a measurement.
{"formula": "SrAl2Cm2O7", "space_group": "I4/mmm", "property": "electric field gradients and quadrupole couplings", "method": {"name": "r²SCAN", "program": "dft", "known_error": "In our tests on 74 crystals, none a known magnet or with a U, 83 quadrupole couplings lay typically 10% from the measured ones, but small ones can be far off, and in four salts with nearly degenerate d orbitals Fe's Mössbauer splittings were mostly 1.6 to 3 times too large."}, "notes": ["The gradients are for atoms at rest. Vzz is the tensor's principal value of largest size. A coupling is the size of eQVzz/h, for the isotope's tabulated quadrupole moment Q (Stone, IAEA, INDC(NDS)-0833, 2021). A site's number counts its element's sites in the structure's order.", "Spin–orbit coupling is left out, which can move the gradients at and beside Cm. In our tests it moved some heavy elements' by next to nothing, and Bi's in Bi₂Se₃ by over half.", "The gradients are those of the magnetic state, whose order, uneven filling of the orbitals or slight distortion can give a site a gradient or an asymmetry that the structure's symmetry forbids. Where it makes a site's atoms differ, the largest is given. An NQR line leaves out the hyperfine field of that order, which would split it.", "The remaining notes are on the crystal's structure and ground state.", "Nearly all the compounds of Cm from which the hull is built are copies of like elements' compounds, so a missing competing phase is likelier than usual.", "The gap in r²SCAN is typically 20 to 30% too narrow, by our tests.", "With spin–orbit coupling a gap in r²SCAN is usually too narrow, so it needn't be nearer the real one than the gap without.", "r²SCAN can choose the wrong magnetic order, or give one to a crystal that really has none."], "values": {"sites": {"Sr": {"Vzz_1e21_V_per_m2": 3.94, "asymmetry": 0.0, "isotope": "87Sr", "quadrupole_coupling_size_MHz": 29.1, "highest_NQR_line_MHz": 4.85}, "Al": {"Vzz_1e21_V_per_m2": 1.4, "asymmetry": 0.0, "Vzz_axis": "along c (towards a neighbouring O)", "isotope": "27Al", "quadrupole_coupling_size_MHz": 4.96, "highest_NQR_line_MHz": 1.49}, "Cm": {"Vzz_1e21_V_per_m2": null}, "O1": {"Vzz_1e21_V_per_m2": 4.18, "asymmetry": 0.0, "isotope": "17O", "quadrupole_coupling_size_MHz": 2.59, "highest_NQR_line_MHz": 0.776}, "O2": {"Vzz_1e21_V_per_m2": -1.19, "asymmetry": 0.05, "isotope": "17O", "quadrupole_coupling_size_MHz": 0.734, "highest_NQR_line_MHz": 0.22}, "O3": {"Vzz_1e21_V_per_m2": 2.63, "asymmetry": 0.31, "isotope": "17O", "quadrupole_coupling_size_MHz": 1.63, "highest_NQR_line_MHz": 0.479}}}, "structure": {"cell": {"a": 3.726, "c": 20.005}, "sites": [["Sr", "2a", 0, 0, 0], ["Al", "4e", 0, 0, 0.4071], ["Cm", "4e", 0, 0, 0.1812], ["O", "2b", 0, 0, 0.5], ["O", "4e", 0, 0, 0.2985], ["O", "8g", 0, 0.5, 0.1021]], "relaxed_in": "r²SCAN", "starting_structure": "a guess, made by putting other elements into another crystal's structure, with its cell estimated from like compounds, by learned potentials and a fit to DFT's volumes"}, "ground_state": {"method": "r²SCAN", "program": "dft", "energy_above_hull_meV_per_atom": 0, "magnetic_order": "antiferromagnetic"}, "notes_on_the_results": {"notes": ["In 10²¹ V/m², Vzz comes out as −37.9 (asymmetry 0.00) at Cm. That isn't given as a value, since the f shell may be partly filled, and this calculation can't be relied on for which of its orbitals are filled.", "By Löwdin's projections, Al's p orbital along the axis of Vzz holds 0.44 electrons, and the two across it 0.45 each on average. These counts move charge from anions to cations, so they compare only between sites with like neighbours, and to about 0.03 electron. In our tests an imbalance of under 0.2 electron followed the gradient poorly."]}, "run_times": {"this_property": ["r²SCAN single point with electric field gradients (24 atoms, 144 k-points, spin-polarised): 10 s on 16 vCPUs (AMD EPYC).", "r²SCAN single point (24 atoms, 144 k-points, spin-polarised): 37 s on 16 vCPUs (Intel Xeon).", "Together these used 13 vCPU-minutes."]}}